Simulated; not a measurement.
{"formula": "CaMnRuAs2", "space_group": "I-4m2", "property": "electric field gradients and quadrupole couplings", "method": {"name": "r²SCAN", "program": "dft", "known_error": "In our tests on 74 crystals, none a known magnet or with a U, 83 quadrupole couplings lay typically 10% from the measured ones, but small ones can be far off, and in four salts with nearly degenerate d orbitals Fe's Mössbauer splittings were mostly 1.6 to 3 times too large."}, "notes": ["The gradients are for atoms at rest. Vzz is the tensor's principal value of largest size. A coupling is the size of eQVzz/h, for the isotope's tabulated quadrupole moment Q (Stone, IAEA, INDC(NDS)-0833, 2021).", "The remaining notes are on the crystal's structure and ground state.", "r²SCAN can give a metal moments that are too large, or that the real one lacks, and can choose the wrong order."], "caution": "Some of these results are doubtful; see the notes after them.", "structure": {"cell": {"a": 3.974, "c": 11.78}, "sites": [["Ca", "2a", 0, 0, 0], ["Mn", "2c", 0, 0.5, 0.25], ["Ru", "2d", 0, 0.5, 0.75], ["As", "4e", 0, 0, 0.3734]], "relaxed_in": "r²SCAN", "starting_structure": "a calculated one from the Alexandria database"}, "values": {"sites": {"Ca": {"Vzz_1e21_V_per_m2": -0.71, "asymmetry": 0.5, "isotope": "43Ca", "quadrupole_coupling_size_MHz": 0.698, "highest_NQR_line_MHz": 0.146}, "Mn": {"Vzz_1e21_V_per_m2": 3.18, "asymmetry": 0.58, "isotope": "55Mn", "quadrupole_coupling_size_MHz": 25.3, "highest_NQR_line_MHz": 7.18}, "Ru": {"Vzz_1e21_V_per_m2": 3.72, "asymmetry": 0.01, "isotope": "101Ru", "quadrupole_coupling_size_MHz": 41.4, "highest_NQR_line_MHz": 12.4}, "As": {"Vzz_1e21_V_per_m2": -7.33, "asymmetry": 0.83, "Vzz_axis": "at right angles to c", "isotope": "75As", "quadrupole_coupling_size_MHz": 55.2, "highest_NQR_line_MHz": 30.6}}}, "ground_state": {"method": "r²SCAN", "program": "dft", "energy_above_hull_meV_per_atom": 128, "magnetic_order": "antiferromagnetic"}, "notes_on_the_results": {"notes": ["By Löwdin's projections, As's p orbital along the axis of Vzz holds 1.38 electrons, and the two across it 1.23 each on average. These counts move charge from anions to cations, so they compare only between sites with like neighbours, and to about 0.03 electron. In our tests an imbalance of under 0.2 electron followed the gradient poorly.", "At Ca, Mn and Ru, a coarser mesh of k-points may change the gradient by up to a quarter, or by 0.04 × 10²¹ V/m² where it is small.", "The gradients are those of the magnetic state, whose order, uneven filling of the orbitals or slight distortion can give a site a gradient or an asymmetry that the structure's symmetry forbids. Where it makes a site's atoms differ, the largest is given. Vzz runs from −7.33 to −6.88 at As. An NQR line leaves out the hyperfine field of that order, which would split it.", "Where the asymmetry is near 1, Vzz's sign and axis say little.", "The remaining notes are on the crystal's structure and ground state.", "In its magnetic order, a distortion strains the crystal by up to 0.3% and shifts atoms by up to 0.02 Å, which is averaged out in the structure that is given."]}, "run_times": {"this_property": ["r²SCAN single point with electric field gradients, 2 runs (10 atoms, spin-polarised): 2.5 min (1,120 k-points) and 5.6 min (2,304 k-points) on 16 vCPUs (AMD EPYC).", "r²SCAN single point (10 atoms, 525 k-points, spin-polarised): 87 s on 16 vCPUs (AMD EPYC).", "Together these used 2.5 vCPU-hours."]}}